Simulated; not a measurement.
{"formula": "CoPd4Zn5", "space_group": "P4/mmm", "property": "orbital make-up of the electronic states", "method": {"name": "r²SCAN, with Löwdin's projections of the states", "program": "our DFT code", "known_error": "In our tests on 61 crystals, our DFT code and VASP agreed within 0.05 eV on a centre and 1 point on a share nine times in ten, but another choice of orbitals often changes a share by 10 to 60% of itself, and typically moves a centre by 0.1 eV, or by 0.3 for an early metal's d and 0.7 for a metal's p."}, "notes": ["Our DFT code projects the states on free atoms' orbitals, made orthogonal by Löwdin's method, and our own script averages over energy, so counts and shares are approximate.", "A shell's centre is the mean energy of the middle 80% of its filled states, over all its element's atoms, and its marks are the means around their 10% and 90% points. Its count includes its share of the bonds, so a formally empty shell has one too.", "In our tests against measurement (in arXiv:1505.05245 and arXiv:2007.11150), r²SCAN put the d states of Zn and Cd 1.6 to 3.2 eV too high.", "Energies are from the Fermi level, and states are counted down to −12 eV, or −17 for Zn 3d. A shell may have gaps between its marks, so its centre is a mean and needn't be a level. Weight in a distant band can pull a mark far out, and the centre too.", "Densities of states are of both spins, and are converged to about 5%, except beside narrow peaks and in dips. Those at the Fermi level are averaged over about 0.1 eV, so beside a steep edge they take in its tail.", "The remaining notes are on the crystal's structure and ground state.", "r²SCAN puts the magnetic metals Cr, Fe and Co too low in energy beside many of their compounds, so one that has been made can seem unstable, most of all where that element is among its competing phases.", "r²SCAN can give a metal moments that are too large, or that the real one lacks, and can choose the wrong order."], "caution": "Some of these results are doubtful; see the notes after them.", "structure": {"cell": {"a": 2.999, "c": 15.041}, "sites": [["Co", "1a", 0, 0, 0], ["Pd", "2g", 0, 0, 0.1942], ["Pd", "2g", 0, 0, 0.3982], ["Zn", "1d", 0.5, 0.5, 0.5], ["Zn", "2h", 0.5, 0.5, 0.0891], ["Zn", "2h", 0.5, 0.5, 0.2948]], "relaxed_in": "r²SCAN", "starting_structure": "a calculated one from the Alexandria database"}, "values": {"filled_shells": {"Co 3d": {"electrons_per_atom": 8.0, "centre_eV": -1.91, "lower_mark_eV": -3.8, "upper_mark_eV": -0.6}, "Pd 4d": {"electrons_per_atom": 9.6, "centre_eV": -3.4, "lower_mark_eV": -5.7, "upper_mark_eV": -2.1}, "Zn 3d": {"electrons_per_atom": 10.0, "centre_eV": -7.47, "lower_mark_eV": -7.9, "upper_mark_eV": -6.6}}, "states_at_the_fermi_level_per_eV_per_atom": 0.33, "mean_states_per_eV_per_atom_in_ranges_from_the_fermi_level": {"−1.5 to 0 eV": 0.47, "−0.3 to 0 eV": 0.37, "0 to 0.3 eV": 0.32, "0 to 1.5 eV": 0.33}, "shares_at_the_fermi_level_percent": {"Pd 4d": 26, "Co 3d": 16, "Zn 3d": 1, "the rest": 56}, "states_at_the_fermi_level_per_eV_per_atom_of_its_element": {"Co 3d": 0.54, "Pd 4d": 0.21, "Zn 3d": 0.008}}, "ground_state": {"method": "r²SCAN", "program": "our DFT code", "energy_above_hull_meV_per_atom": 34, "magnetic_order": "antiferromagnetic"}, "notes_on_the_results": {"notes": ["Within 1.5 eV of the Fermi level the density of states, per eV and atom and averaged over about 0.1 eV, is highest (0.91) at −1.10 eV. It stays above half of that from −1.28 to −0.78 eV. Within 1.5 eV of the Fermi level it is lowest (0.30) at −0.45 eV.", "The rest of the states lies in shells that aren't named, such as most elements' outer s, or in no orbital, as between the atoms. At the Fermi level it is so large that the named shells are a poor description. Most metals' empty p shells aren't projected on, so their neighbours' counts and shares take in part of that weight."]}, "run_times": {"this_property": ["Our DFT code, r²SCAN single point with density of states (20 atoms, 9×9×9 k-mesh, 16×16×16 k-mesh for the density of states, spin-polarised): 3.7 min on 16 vCPUs (AMD EPYC)."]}}